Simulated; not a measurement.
{"formula": "Ag2WO4", "space_group": "Fd-3m", "property": "an insulator's quasiparticle gap, as photoemission measures it", "method": {"name": "G₀W₀, starting from the crystal as relaxed in r²SCAN", "program": "dft", "settings": {"start": "PBE"}, "as_run": ["G₀W₀ from PBE, by the DFT code, on the structure that r²SCAN relaxed in the DFT code, with the screening's full dependence on frequency and without spin–orbit coupling or phonons."], "by_quantity": ["band gap, least direct gap: G₀W₀ from PBE"], "in_general": "One step of many-body perturbation theory corrects a starting functional's band edges for screened exchange and correlation. Excitons, phonons and spin–orbit coupling, which usually lower absorption edges, are left out. Started from r²SCAN it averaged 0.1 eV above 24 simple solids' measured gaps, and started from HSE06 0.3, scattering by 0.2. Those tests extrapolated the basis, where this calculation takes the DFT code's correction for it, and their errors needn't hold where compact d or f levels form a band edge. The DFT code calculates the quasiparticle levels. Our own scripts extrapolate them in k-points, apply the DFT code's correction for the incomplete basis, interpolate the corrections onto the crystal's denser bands, and for heavy atoms may estimate spin–orbit coupling from its effect in r²SCAN.", "caveats": ["One step of GW depends on its start. From PBE it usually leaves gaps too narrow, most with shallow filled d levels, or where it more than doubles PBE's gap."]}, "notes": ["G₀W₀ from PBE, by the DFT code, on the structure that r²SCAN relaxed in the DFT code, with the screening's full dependence on frequency and without spin–orbit coupling or phonons."], "caution": "Some of these results are doubtful; see the notes after them.", "values": {"band_gap_by_G₀W₀_from_PBE_in_eV": 3.56, "least_direct_gap_by_G₀W₀_from_PBE_in_eV": 3.56, "excess_of_the_least_direct_gap_over_the_band_gap_by_G₀W₀_from_PBE_in_eV": 0}, "structure": {"origin_choice": 2, "cell": {"a": 9.345}, "sites": [["Ag", "16c", 0, 0, 0], ["W", "8b", 0.375, 0.375, 0.375], ["O", "32e", 0.2646, 0.2646, 0.2646]], "relaxed_in": "r²SCAN", "starting_structure": "a calculated one from the Open Quantum Materials Database"}, "notes_on_the_results": {"notes": ["Band gap by G₀W₀: 3.56 eV, direct, at Γ.", "In PBE, G₀W₀'s two edge states lie 1.66 eV apart. With bare exact exchange in place of PBE's exchange and correlation they would lie 11.7 eV apart, so screening takes back 8.1 eV. The quasiparticles' weights Z are 0.74 at the top and 0.81 at the bottom.", "Convergence: 27 k-points, with the screening and the empty bands cut off at 100 eV, give an unconverged 2.82 eV between the final edge states. Extrapolating the mesh, from 16 and 27 points, changes that by 0.00 eV. The DFT code's own correction for the incomplete basis, taken from two further runs on that finer mesh, one without it and one with it and with the program's own choice of bands and screening cutoff, changes those states' separation by +0.75 eV. The numerical error is about ±0.30 eV, mostly from the basis. That error's share from the basis isn't measured for this crystal, but is taken as 40% of the correction, and at least 0.25 eV.", "The compact d levels of Ag converge very slowly with the basis in GW, so where they form a band edge, the gap rests on the DFT code's correction for that basis, and may be off by a few tenths of an eV. Spin–orbit coupling narrows r²SCAN's gap by 0.08 eV."], "on_the_method": {"caveats": ["The compact d levels of Ag converge very slowly with the basis in GW, so where they form a band edge, the gap rests on the DFT code's correction for that basis, and may be off by a few tenths of an eV.", "The numerical error is about ±0.30 eV, mostly from the basis. That error's share from the basis isn't measured for this crystal, but is taken as 40% of the correction, and at least 0.25 eV."], "uncertainty_of_the_calculation": {"band gap": "0.3 eV"}}}, "run_times": {"this_calculation": ["G₀W₀@PBE quasiparticle energies with their ground state, 2 runs (14 atoms, 539 bands, 100 eV screening cutoff): 1.8 min (16 k-points) and 2.8 min (3×3×3 k-mesh) on 4 vCPUs (AMD EPYC).", "G₀W₀@PBE quasiparticle energies without the basis correction, with their ground state (14 atoms, 3×3×3 k-mesh, 539 bands, 100 eV screening cutoff): 34 s on 4 vCPUs (Intel Xeon).", "G₀W₀@PBE quasiparticle energies with the basis correction, with their ground state (14 atoms, 3×3×3 k-mesh, 378 bands, 101 eV screening cutoff): 25 s on 4 vCPUs (Intel Xeon).", "r²SCAN single point with band energies (14 atoms, 4×4×4 k-mesh, bands at 4 k-points): 9 s on 4 vCPUs (AMD EPYC).", "r²SCAN+SOC single point with band energies (14 atoms, 4×4×4 k-mesh, with a search for the band edges over many further k-points): 7 s on 16 vCPUs (AMD EPYC).", "Together these used 25 vCPU-minutes."]}}